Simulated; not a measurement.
{"material": "amorphous Sn₃₈Zn₃₄Ga₂₈ oxide", "family": "amorphous oxide semiconductors", "design": {"base": "Sn", "second": "Ga", "second_percent": 28, "third": "Zn", "third_percent": 34, "fourth": null, "fourth_percent": 0}, "nominal_atomic_percent": {"Ga": 11.11, "O": 60.32, "Sn": 15.08, "Zn": 13.49}, "method": "One cell of this glass, which learned potentials quenched from the melt and DFT then relaxed. One cell's values scatter about the glass's. Springs kept the hot anions from pairing. So fast a quench leaves more disorder than a real glass has, and the composition may really crystallise or unmix. VASP then calculated the cells in r²SCAN+rVV10 at one k-point, without spin. A cell counts as relaxed if no force is over 0.15 eV/Å. A learned potential proposes how the ions follow a strain or a field, and directions in which it slides are pinned. That can leave one cell's modulus a fifth too high. The moduli are Voigt's averages, an upper bound. Neighbours are counted within 1.32 times the cation's usual distance to its three nearest anions, and their means are over the cations. The mean bond length averages each kind of bond's median. The formation energy is from the elements' crystals and molecules, whose runs had their own cutoff and k-meshes, with no correction. The electrons' responses are plain r²SCAN's. ε∞ is from our DFT code, by perturbation theory on a 3×3×3 mesh, with the cells as VASP had relaxed them. The ions' part of κ is VASP's, with Born charges from a finite field at one k-point. The spectrum is VASP's, of independent electrons on a 3×3×3 mesh, with the empty bands raised by HSE06's shift. Tauc's line is fitted where α is 30,000 to 200,000 per cm, and no gap is given where it ends well below the cells' lowest transitions. The index is at 633 nm, from our DFT code's ε∞, with that spectrum's dispersion.", "check_against_measurements": {"summary": "Against measurements on dense films and bulk glasses of oxides and oxynitrides, this method's mean error, and its root-mean-square error in a change, were: density 1% low and 5% (45 cases); Young's modulus 18% low and 21% (29 cases); index 1% high and 3% (34 cases); dielectric constant κ 3% low and 37% (76 cases); Tauc gap 13% low and 23% (31 cases, and 1 with no value). Over amorphous materials of all sorts, they were 1% high and 2% for 50 bond lengths, and 1% high and 13% for 53 coordination numbers. No formation energy or thermal conductivity was compared. Those cases had ε∞ from VASP's finite field at one k-point, so the index and κ with our DFT code's ε∞ haven't been compared with measurements.", "properties": {"density": {"bar": "met", "least_change_taken_as_resolved": "12%"}, "Young's modulus": {"bar": "missed, with an error in a change of 21% (23% among films), against a bar of 11% and 64% for predicting no change", "least_change_taken_as_resolved": "26%"}, "refractive index": {"bar": "missed, with an error in a change of 4.1% among films, against a bar of 3.5% and 19% for predicting no change", "least_change_taken_as_resolved": "7%"}, "dielectric constant κ": {"bar": "missed, with an error in a change of 37% (45% among films), against a bar of 15% and 90% for predicting no change", "least_change_taken_as_resolved": "57%"}, "mean bond length": {"bar": "missed, with an error in a change of 2.7% among films, against a bar of 2% and 22% for predicting no change", "least_change_taken_as_resolved": "4%"}, "mean coordination number": {"bar": "missed, with an error in a change of 13% (15% among films), against a bar of 10% and 69% for predicting no change", "least_change_taken_as_resolved": "17%"}}}, "atoms_in_the_cell": {"Ga": 10, "O": 58, "Sn": 15, "Zn": 13}, "density_g_per_cm3": 6.103, "youngs_modulus_gpa": 119.209, "mean_coordination": 5.184, "mean_bond_length_angstrom": 2.013, "formation_energy_ev_per_atom": -1.772, "static_dielectric_constant": 14.934, "refractive_index": 2.091, "bulk_modulus_gpa": 122.189, "shear_modulus_gpa": 44.567, "electronic_dielectric_constant": 4.173, "hse06_gap_between_levels_at_gamma_ev": 2.448, "failures": [], "structure_from_the_learned_potential": {"cubic_cell_side_angstrom": 10.557, "positions_angstrom": {"Ga": [[1.254, 0.824, 0.436], [7.789, 4.795, 1.963], [4.984, 7.982, 0.181], [2.122, 3.538, 9.326], [2.498, 3.491, 5.699], [7.057, 1.146, 8.352], [1.955, 6.184, 0.71], [10.16, 5.65, 8.758], [6.921, 7.945, 2.262], [0.348, 3.813, 2.258]], "O": [[1.449, 0.322, 5.665], [2.307, 1.731, 9.547], [7.193, 6.072, 5.272], [3.282, 10.382, 7.471], [5.108, 9.034, 1.912], [6.612, 4.121, 0.63], [4.394, 9.286, 9.649], [0.145, 3.84, 8.991], [4.262, 0.787, 3.705], [8.981, 6.016, 2.91], [9.781, 8.485, 4.396], [4.881, 6.931, 4.561], [8.27, 5.988, 8.851], [10.364, 1.132, 8.277], [8.595, 8.867, 1.968], [3.166, 4.005, 7.823], [8.417, 3.878, 6.237], [1.009, 5.535, 2.166], [6.984, 8.814, 3.922], [1.547, 9.961, 9.778], [10.203, 5.976, 6.981], [5.005, 6.23, 9.99], [10.045, 0.662, 3.178], [10.038, 3.439, 3.833], [5.123, 9.421, 6.051], [9.932, 0.875, 0.456], [4.375, 4.008, 2.623], [6.885, 8.057, 0.149], [7.449, 10.111, 9.039], [0.811, 6.496, 9.839], [3.369, 4.97, 5.113], [5.405, 1.828, 9.046], [1.486, 2.614, 1.398], [3.585, 2.039, 6.167], [6.418, 1.502, 6.685], [4.574, 1.495, 1.094], [2.054, 2.646, 3.999], [2.911, 8.828, 4.325], [8.178, 2.582, 8.745], [2.831, 4.691, 0.005], [9.221, 3.6, 1.305], [1.138, 8.206, 1.773], [7.321, 0.893, 1.012], [9.115, 1.47, 5.756], [9.34, 8.52, 9.723], [3.435, 7.233, 1.235], [5.812, 4.576, 8.003], [0.734, 8.751, 7.495], [0.796, 3.042, 6.233], [7.275, 3.907, 3.541], [8.317, 8.339, 6.74], [1.032, 6.783, 4.815], [7.297, 1.063, 3.619], [6.354, 6.142, 2.313], [2.366, 0.222, 1.842], [5.694, 3.583, 5.462], [6.059, 7.462, 7.651], [3.257, 7.153, 7.23]], "Sn": [[0.003, 7.221, 3.02], [3.009, 8.947, 2.308], [7.68, 8.052, 8.693], [6.456, 7.966, 5.62], [5.492, 5.039, 4.07], [3.567, 0.062, 5.444], [8.505, 9.957, 0.295], [2.989, 6.94, 5.288], [10.225, 7.778, 6.186], [4.946, 2.904, 7.311], [1.375, 0.098, 7.813], [0.318, 1.689, 4.636], [9.707, 2.727, 7.322], [3.274, 2.155, 2.481], [7.336, 2.38, 5.091]], "Zn": [[0.684, 8.346, 9.52], [4.337, 8.73, 7.809], [6.674, 5.23, 9.657], [5.804, 0.303, 2.497], [8.711, 1.772, 2.266], [4.131, 5.774, 8.259], [8.642, 9.944, 3.745], [4.634, 5.02, 0.985], [8.869, 4.921, 4.582], [9.458, 2.594, 10.194], [6.129, 2.316, 0.339], [7.327, 5.297, 7.033], [3.959, 0.578, 9.853]]}}, "structure_relaxed_by_dft": {"cubic_cell_side_angstrom": 10.501, "positions_angstrom": {"Ga": [[1.17, 0.851, 0.435], [7.698, 4.669, 2.03], [5.027, 7.971, 0.31], [2.038, 3.526, 9.236], [2.448, 3.512, 5.715], [6.932, 1.056, 8.301], [1.952, 6.133, 0.697], [10.107, 5.625, 8.654], [7.339, 7.572, 2.219], [0.352, 3.802, 2.371]], "O": [[1.47, 0.335, 5.631], [2.164, 1.712, 9.346], [7.65, 6.202, 5.238], [3.358, 10.325, 7.412], [4.813, 9.176, 1.802], [6.613, 3.986, 0.611], [4.472, 9.121, 9.525], [0.067, 3.8, 8.962], [4.25, 0.821, 3.665], [8.719, 6.247, 2.426], [9.731, 8.533, 4.338], [5.002, 6.749, 4.752], [8.288, 6.0, 8.861], [10.221, 0.915, 8.189], [8.915, 8.839, 1.981], [3.056, 3.992, 7.673], [8.319, 3.842, 6.415], [0.88, 5.557, 2.109], [6.914, 8.733, 3.648], [1.683, 9.903, 9.792], [10.209, 5.998, 6.845], [5.154, 6.271, 9.969], [9.988, 0.838, 3.146], [9.973, 3.668, 4.001], [5.214, 9.372, 5.939], [9.802, 0.857, 0.414], [4.239, 3.903, 2.503], [6.956, 8.096, 0.402], [7.303, 9.964, 9.02], [0.86, 6.439, 9.706], [3.234, 4.953, 4.892], [5.296, 1.738, 8.981], [1.425, 2.694, 1.29], [3.605, 2.062, 6.025], [6.36, 1.538, 6.624], [4.295, 1.523, 0.908], [1.951, 2.705, 3.933], [2.963, 8.757, 4.291], [8.079, 2.445, 8.801], [2.9, 4.744, 10.318], [9.15, 3.517, 1.461], [1.144, 8.157, 1.594], [7.174, 0.765, 1.105], [9.05, 1.467, 5.745], [9.336, 8.504, 9.629], [3.446, 7.079, 1.327], [5.697, 4.523, 8.078], [0.859, 8.705, 7.476], [0.759, 3.011, 6.305], [7.066, 3.773, 3.521], [8.378, 8.508, 6.671], [1.016, 6.833, 4.69], [7.257, 1.008, 3.732], [6.162, 5.98, 2.325], [2.138, 0.268, 1.964], [5.699, 3.793, 5.582], [6.161, 7.335, 7.482], [3.273, 7.066, 7.199]], "Sn": [[10.39, 7.318, 2.847], [2.9, 8.924, 2.255], [7.731, 7.997, 8.549], [6.585, 7.946, 5.472], [5.274, 4.895, 3.937], [3.594, 0.058, 5.396], [8.411, 9.845, 0.316], [3.002, 6.91, 5.255], [10.257, 7.874, 6.112], [4.867, 2.874, 7.314], [1.451, 0.136, 7.81], [0.298, 1.732, 4.676], [9.597, 2.595, 7.404], [3.17, 2.094, 2.425], [7.332, 2.47, 5.097]], "Zn": [[0.748, 8.315, 9.522], [4.429, 8.615, 7.696], [6.751, 5.114, 9.597], [5.846, 0.04, 2.717], [8.52, 1.744, 2.256], [4.024, 5.732, 8.411], [8.625, 9.981, 3.712], [4.667, 5.051, 0.958], [9.346, 5.059, 5.207], [9.311, 2.641, 10.259], [5.974, 2.205, 0.389], [6.911, 5.263, 6.768], [3.886, 0.421, 9.794]]}}, "run_times": ["r²SCAN response to a field in our DFT code, 4 runs (96 to 103 atoms): 25 to 30 s each on one H100."]}